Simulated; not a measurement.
{"formula": "RbCu2Br3", "space_group": "Cmcm", "property": "infrared spectrum", "method": {"name": "r²SCAN+rVV10, from the harmonic vibrations at Γ and the Born charges, with the response to a field in r²SCAN", "program": "dft", "known_error": "In our tests of r²SCAN on 200 measured infrared and Raman lines of 41 crystals, half of the frequencies were within 1.6% and nine in ten within 7%, soft ones worst, but no intensity was compared with a measurement."}, "notes": ["By symmetry, the optical modes are 5Ag + 6B1g + 3B2g + 4B3g, seen in Raman spectra alone; 4B1u + 5B2u + 4B3u, seen in infrared spectra alone; and 2Au, seen in neither.", "Only a few kinds of bond are examined in naming a mode's motion, so it may also stretch others.", "The lines are at their harmonic, transverse frequencies. Stability away from Γ wasn't calculated. Intensities are areas, averaged over directions and for a mole of the formula as it's written. A relative one has the largest as 100, and is null where symmetry forbids the line. Brackets give the direction of the field that is absorbed. Only the main shares of the kinetic energy are given.", "The remaining notes are on the crystal's structure and ground state.", "r²SCAN binds monovalent Cu in halides too weakly against divalent Cu and the metal, by 0.3 to 0.5 eV for each Cu atom in our tests against measurement. So it makes the real CuCl, CuBr and CuI unstable, and halides with less Cu too stable.", "r²SCAN+rVV10 puts Cu's and Ag's filled d levels too high, so such a compound's gap is typically 1 to 2 eV too narrow, and can close."], "caution": "Some of these results are doubtful; see the notes after them.", "structure": {"cell": {"a": 10.051, "b": 12.448, "c": 5.197}, "sites": [["Rb", "4c", 0, 0.1964, 0.25], ["Cu", "8e", 0.3294, 0, 0], ["Br", "4c", 0, 0.6115, 0.25], ["Br", "8g", 0.2089, 0.8691, 0.25]], "relaxed_in": "r²SCAN+rVV10", "starting_structure": "a calculated one from the Materials Project"}, "values": {"infrared_active_lines": 13, "strongest_line_cm-1": 142, "its_intensity_km_per_mol": 40.9, "total_intensity_km_per_mol": 267, "highest_polar_longitudinal_frequency_cm-1": 222, "lines": [{"frequency_cm-1": 13, "symmetry": "B1u (∥ c)", "relative_intensity": 49, "raman_active": false, "kinetic_energy": "Cu 82%", "motion": "stretches Cu–Br"}, {"frequency_cm-1": 27, "symmetry": "B1g", "relative_intensity": null, "raman_active": true, "kinetic_energy": "Br 60%, Cu 36%"}, {"frequency_cm-1": 31, "symmetry": "B2g", "relative_intensity": null, "raman_active": true, "kinetic_energy": "Cu 99%"}, {"frequency_cm-1": 36, "symmetry": "Ag", "relative_intensity": null, "raman_active": true, "kinetic_energy": "Rb 58%, Cu 22%, Br 20%"}, {"frequency_cm-1": 43, "symmetry": "B3u (∥ a)", "relative_intensity": 8, "raman_active": false, "kinetic_energy": "Br 61%, Cu 30%"}, {"frequency_cm-1": 44, "symmetry": "B2u (∥ b)", "relative_intensity": 46, "raman_active": false, "kinetic_energy": "Br 56%, Rb 43%"}, {"frequency_cm-1": 47, "symmetry": "B3g", "relative_intensity": null, "raman_active": true, "kinetic_energy": "Cu 64%, Br 32%"}, {"frequency_cm-1": 49, "symmetry": "B1g", "relative_intensity": null, "raman_active": true, "kinetic_energy": "Br 66%, Rb 22%"}, {"frequency_cm-1": 58, "symmetry": "Au", "relative_intensity": null, "raman_active": false, "kinetic_energy": "Cu 80%, Br 20%"}, {"frequency_cm-1": 62, "symmetry": "B2u (∥ b)", "relative_intensity": 16, "raman_active": false, "kinetic_energy": "Br 48%, Rb 38%"}, {"frequency_cm-1": 62, "symmetry": "Ag", "relative_intensity": null, "raman_active": true, "kinetic_energy": "Br 53%, Cu 29%, Rb 18%"}, {"frequency_cm-1": 65, "symmetry": "B2g", "relative_intensity": null, "raman_active": true, "kinetic_energy": "Br 61%, Cu 39%"}, {"frequency_cm-1": 72, "symmetry": "Ag", "relative_intensity": null, "raman_active": true, "kinetic_energy": "Br 68%, Rb 24%"}, {"frequency_cm-1": 74, "symmetry": "B3u (∥ a)", "relative_intensity": 93, "raman_active": false, "kinetic_energy": "Rb 71%, Br 28%"}, {"frequency_cm-1": 74, "symmetry": "B3g", "relative_intensity": null, "raman_active": true, "kinetic_energy": "Rb 87%"}, {"frequency_cm-1": 74, "symmetry": "B1g", "relative_intensity": null, "raman_active": true, "kinetic_energy": "Rb 68%, Cu 17%, Br 15%"}, {"frequency_cm-1": 76, "symmetry": "B1u (∥ c)", "relative_intensity": 18, "raman_active": false, "kinetic_energy": "Br 70%, Cu 29%"}, {"frequency_cm-1": 90, "symmetry": "B1u (∥ c)", "relative_intensity": 89, "raman_active": false, "kinetic_energy": "Rb 75%, Br 21%"}, {"frequency_cm-1": 92, "symmetry": "B1g", "relative_intensity": null, "raman_active": true, "kinetic_energy": "Br 47%, Cu 47%"}, {"frequency_cm-1": 94, "symmetry": "B2u (∥ b)", "relative_intensity": 2, "raman_active": false, "kinetic_energy": "Br 59%, Cu 41%"}, {"frequency_cm-1": 124, "symmetry": "B3g", "relative_intensity": null, "raman_active": true, "kinetic_energy": "Br 73%, Cu 27%", "motion": "stretches Cu–Br"}, {"frequency_cm-1": 129, "symmetry": "Au", "relative_intensity": null, "raman_active": false, "kinetic_energy": "Br 80%, Cu 20%"}, {"frequency_cm-1": 137, "symmetry": "B3g", "relative_intensity": null, "raman_active": true, "kinetic_energy": "Br 88%"}, {"frequency_cm-1": 138, "symmetry": "B2u (∥ b)", "relative_intensity": 66, "raman_active": false, "kinetic_energy": "Cu 62%, Br 38%", "motion": "stretches Cu–Br"}, {"frequency_cm-1": 140, "symmetry": "B1g", "relative_intensity": null, "raman_active": true, "kinetic_energy": "Br 68%, Cu 32%", "motion": "stretches Cu–Br"}, {"frequency_cm-1": 142, "symmetry": "B3u (∥ a)", "relative_intensity": 100, "raman_active": false, "kinetic_energy": "Br 65%, Cu 35%", "motion": "stretches Cu–Br"}, {"frequency_cm-1": 148, "symmetry": "Ag", "relative_intensity": null, "raman_active": true, "kinetic_energy": "Br 80%, Cu 20%", "motion": "stretches Cu–Br"}, {"frequency_cm-1": 152, "symmetry": "B2g", "relative_intensity": null, "raman_active": true, "kinetic_energy": "Cu 62%, Br 38%", "motion": "stretches Cu–Br"}, {"frequency_cm-1": 153, "symmetry": "B1u (∥ c)", "relative_intensity": 53, "raman_active": false, "kinetic_energy": "Cu 57%, Br 42%", "motion": "stretches Cu–Br"}, {"frequency_cm-1": 175, "symmetry": "B3u (∥ a)", "relative_intensity": 51, "raman_active": false, "kinetic_energy": "Br 93%", "motion": "stretches Cu–Br"}, {"frequency_cm-1": 181, "symmetry": "Ag", "relative_intensity": null, "raman_active": true, "kinetic_energy": "Br 80%, Cu 20%", "motion": "stretches Cu–Br"}, {"frequency_cm-1": 216, "symmetry": "B2u (∥ b)", "relative_intensity": 62, "raman_active": false, "kinetic_energy": "Cu 55%, Br 45%", "motion": "stretches Cu–Br"}, {"frequency_cm-1": 217, "symmetry": "B1g", "relative_intensity": null, "raman_active": true, "kinetic_energy": "Cu 56%, Br 44%", "motion": "stretches Cu–Br"}]}, "ground_state": {"method": "r²SCAN+rVV10", "program": "dft", "energy_above_hull_meV_per_atom": 5, "magnetic_order": "none"}, "notes_on_the_results": {"notes": ["The second strongest line, at 74 cm⁻¹, is 93% as strong as the strongest, so a small error could make them change places.", "The Born charges, as means over directions and each element's atoms, are 1.33 for Rb, 0.91 for Cu and −1.05 for Br. A line's dipole needn't follow from the mean Born charges, since their principal values run from −1.40 to −0.68 for Br.", "The polar mode at 13 cm⁻¹ is so soft that a small error in the forces would move it far.", "The lowest vibration at Γ, at 13 cm⁻¹, is too near zero to tell whether the crystal would distort."]}, "run_times": {"this_property": ["r²SCAN+rVV10 finite-difference Γ-point phonons with their ground state (12 atoms, 54 k-points): 46 s on 16 vCPUs (AMD EPYC).", "r²SCAN DFPT permittivity and Born charges with their ground state (12 atoms, 54 k-points, further k-points of its own for the field's response): 40 s on 16 vCPUs (Intel Xeon).", "Together these used 23 vCPU-minutes."]}}